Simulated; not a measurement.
{"step": "Al(CH3)3Br* → Al(CH3)2Br* + CH3*", "face": "Mo(110)", "about": "Part of a network of reactions for the thermal atomic layer deposition of Mo on itself. The slab was cut from the crystal at rev-vdW-DF2's lattice (a = 3.149 Å), and is 6.7 Å thick, with its lowest 50% of atoms held. In rev-vdW-DF2's tests of this slab with Cl, CO and an adatom, a finer k-mesh than the energies' moved an energy of adsorption by up to 0.03 eV (1.5%), a wider cell (where the site was the same) by 0.02 eV (0.8%), and more held layers by 0.02 eV (0.9%), where the percentages are of those energies' mean size. ", "method": "Plane-wave PAW DFT in our DFT code. rev-vdW-DF2 made the structures and vibrations, from starts that learned potentials proposed, and r²SCAN+rVV10, optB88-vdW and RPBE are single points on those structures. optB88-vdW is close kin to rev-vdW-DF2, so their agreement shows little, and RPBE has no dispersion, so it binds large fragments too weakly. A star marks what is adsorbed. Each fragment is alone in its cell on a clean face, where a film that grows is crowded and rough. Energies are electronic, with no zero-point energy unless they say so. The slab is Mo64, with its lowest 32 atoms held, in a cell of 1.12 nm² by 25 Å, with a dipole correction. Its k-mesh is 2×2 shifted for structures and 3×3 for energies, which are extrapolated from a Gaussian smearing of 0.2 eV. Each energy had a search for lower electronic states. rev-vdW-DF2's also tested for a magnet, and the other methods have spin only where it found one. Wavenumbers are with the slab held still, so by the reduced mass the stretch of a bond to one of its atoms is too low, by up to about half where that atom is much the lighter. Reactants and products are each at their lowest found, and apart, from runs that aren't among those timed here. Atoms count as bonded within 1.22 times the sum of their covalent radii plus 0.1 Å, and hollows of different stacking aren't told apart.", "search": "The learned potential PET-MAD began 36 scans and 80 guesses with the bonds half made, and refined the lowest, which it also tried at 24 other places. Another learned potential climbed from 32 copies of the lowest tops. DFT tried 3 of the lowest paths, and a lower one may exist. Moves between sites and conformers are taken to be faster than the step. One calculator jumped between all these structures, which is the likely cause of any warning on its trajectory's energy.", "known_errors": ["Against 15 barriers of small molecules on Ru, Rh, Ir and NiAl, derived from measurements (three are those of functionals that match molecular beams, one of them RPBE), the mean absolute error was 0.41 eV (46% of the mean size) in rev-vdW-DF2, 0.50 (55%) in r²SCAN+rVV10, 0.35 (39%) in optB88-vdW and 0.16 (18%) in RPBE. On average rev-vdW-DF2 put the 7 from the gas 0.56 eV (77%) too low, the 5 splittings on the surface 0.29 eV (31%) too low and the 3 recombinations 0.28 eV (22%) too high. In rev-vdW-DF2, 29 differences between them of over 0.2 eV (0.87 on average) were 58% off, and 86% had the right sign. So rev-vdW-DF2 missed our pass mark (0.2 eV and 25%, with differences under 50% off and 85% right in sign). RPBE met it. Trends between faces are barely tested. No measured case had a halogen, a precursor or a large ligand, or was on Mo or a silicide.", "In all 26 whole reactions that were checked against tabulated enthalpies (of metal halides, carbonyls and RuO₄), all four methods put the way from the gaseous precursor to the film too far uphill, by a mean 1.6 to 1.9 eV a molecule (47% to 57% of the mean size). Their spread doesn't show this error, and how it's shared among the steps is unknown.", "A random 162 steps were searched again on PET-MAD alone, about three times as hard and from another seed. In rev-vdW-DF2 its top was over 0.1 eV lower (about 14% of a typical barrier) in 24, and that much higher in 11. Only 10 of the lower ones were converged saddles that lead to the products, and those were at most 0.5 eV lower.", "As a test of the program alone, VASP made r²SCAN+rVV10 single points on the same structures for 1099 steps of smaller fragments without spin. Its barriers differed from our DFT code's by a mean 0.004 eV (0.6% of their mean size), and by at most 0.03."], "outcome": "On the lowest proposed path DFT couldn't converge this step's saddle, so the barrier is only an estimate, which may be too high or too low. The top is no stationary point: DFT relaxed it with its reacting coordinates held where PET-MAD's path was highest, and with springs on any other bond within the adsorbate that was about to part. Its distances from the slab were held too, as a first relaxation slid away from that point or was otherwise unsound. ", "in_rev-vdW-DF2": {"apart": {"Al(CH3)3Br*": "Br to 3 Mo; C to 1 Mo", "CH3*": "C to 3 Mo"}, "at_the_top": {"bonds_to_the_slab_Å": {"Br2–Mo(s)": [2.71, 2.72, 2.74]}, "own_bonds_Å": {"Al1–Br2": 2.77, "Al1–C3": 1.96, "Al1–C7": 1.97, "Al1–C11": 2.0}, "bader_charge_e": -0.66, "bader_charges_e": {"Al1": 2.25, "Br2": -0.61, "C3": -0.71, "C7": -0.74, "C11": -0.71}, "work_function_eV": {"clean": 4.84, "with_it": 4.43}, "d_band_centre_of_the_bonded_atoms_when_clean_eV": -0.21, "largest_move_of_a_slab_atom_Å": 0.08, "wavenumbers_cm-1": "29i 49 59 67 79 90 113 132 135 141 145 169 182 202 250 500 533 564 591 612 624 663 704 707 1094 1131 1185 1345 1364 1378 1383 1404 1405 2683 2743 2775 2900 2925 2947 2962 2987 3006"}}, "notes": ["Al(CH3)2Br* has no energy, as it relaxed to Al(CH3)2* + Br*.", "Past the top further bonds part, to give Al(CH3)2* + CH3* + Br*, so the path doesn't end at the equation's products, and any backward rate follows only from detailed balance."], "doubts": ["Some of these results are doubtful; see the notes after them."], "notes_on_the_results": {"doubts": ["Al(CH3)3Br* has a pose 1.26 eV lower in rev-vdW-DF2 that counts as broken, though its Al–C distance is only 2.76 Å, so its energy depends on where a bond is taken to end."]}, "run_times": ["a search for a fragment's poses with the learned potential PET-MAD (78 atoms): 495 s on 16 vCPUs (AMD EPYC).", "a search for a step's saddles with the learned potential PET-MAD (78 atoms): 3,009 s on 16 vCPUs (Intel Xeon).", "rev-vdW-DF2 search for a saddle and its ends in our DFT code, with the learned potential PET-MAD choosing the steps (78 atoms): 2,676 s on 16 vCPUs (Intel Xeon).", "rev-vdW-DF2 relaxation of a slab in our DFT code (64 atoms): 29 s on 16 vCPUs (AMD EPYC).", "rev-vdW-DF2 single point on a slab in our DFT code, with a search for lower electronic states, 3 runs (64 to 78 atoms): 20 to 761 s each on 16 vCPUs (AMD EPYC, Intel Xeon).", "r²SCAN+rVV10 single point on a slab in our DFT code, with a search for lower electronic states, 2 runs (64 to 78 atoms): 166 to 508 s each on 16 vCPUs (AMD EPYC, Intel Xeon).", "optB88-vdW single point on a slab in our DFT code, with a search for lower electronic states, 2 runs (64 to 78 atoms): 41 to 59 s each on 16 vCPUs (AMD EPYC).", "RPBE single point on a slab in our DFT code, with a search for lower electronic states, 2 runs (64 to 78 atoms): 45 to 55 s each on 16 vCPUs (AMD EPYC).", "searches for saddles and their ends with a learned potential, and not DFT (78 atoms): 17 s on one shared H100.", "rev-vdW-DF2 relaxation of a held top in our DFT code, with the learned potential PET-MAD choosing the steps (78 atoms): 89 s on 16 vCPUs (Intel Xeon).", "rev-vdW-DF2 force constants of an adsorbate by finite differences in our DFT code, 3 runs (78 atoms): 362 to 779 s each on 16 vCPUs (AMD EPYC)."]}